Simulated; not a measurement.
{"formula": "LaCrAl11", "space_group": "C2/m", "property": "altermagnetism and spin splitting", "method": {"name": "r²SCAN", "program": "dft", "known_error": "Its classing of a given order agreed with a second analysis for all 137 antiferromagnets in our tests, so it is as sure as the calculated order and structure."}, "notes": ["The remaining notes are on the crystal's structure and ground state.", "r²SCAN puts the magnetic metals Cr, Fe and Co too low in energy beside many of their compounds, so one that has been made can seem unstable, most of all where that element is among its competing phases.", "r²SCAN can give a metal moments that are too large, or that the real one lacks, and can choose the wrong order."], "structure": {"cell": {"a": 5.255, "b": 12.853, "c": 7.147, "beta": 111.15}, "sites": [["La", "2a", 0, 0, 0], ["Cr", "2d", 0, 0.5, 0.5], ["Al", "2c", 0, 0, 0.5], ["Al", "4e", 0.25, 0.25, 0], ["Al", "8j", 0.1111, 0.3889, 0.2307], ["Al", "8j", 0.1926, 0.1743, 0.3609]], "relaxed_in": "r²SCAN", "starting_structure": "a calculated one from the Alexandria database"}, "values": {"is_altermagnet": false, "largest_spin_moment_within_a_sphere_μB": 2.47}, "ground_state": {"method": "r²SCAN", "program": "dft", "energy_above_hull_meV_per_atom": 26, "magnetic_order": "antiferromagnetic"}, "notes_on_the_results": {"notes": ["In the calculated order, spins are parallel out to 5.26 Å, and opposed in all of the Cr–Cr pairs at 6.94 Å and in none at 7.15 Å. The real crystal's pattern can be another.", "It isn't an altermagnet, since a translation takes one spin's atoms to the other's, which makes the two spins' bands the same at every k-point. None of the orders that were searched is one."]}}